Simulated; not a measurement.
{"material": "amorphous Sb₃₅Te₃₇Se₂₈", "family": "selector and phase-change alloys", "design": {"base": "Sb", "second": "Te", "second_percent": 37, "third": "Se", "third_percent": 28, "fourth": null, "fourth_percent": 0}, "nominal_atomic_percent": {"Sb": 35.0, "Se": 28.0, "Te": 37.0}, "method": "One cell of this glass, which learned potentials quenched from the melt and DFT then relaxed. One cell's values scatter about the glass's. The melts were cooled under a load, which was chosen to bring six trial glasses near their measured densities. So fast a quench leaves more disorder than a real glass has, and the composition may really crystallise or unmix. The cells were relaxed in r²SCAN+rVV10 at one k-point, without spin, first by VASP and then more tightly by our DFT code, which moved this cell's atoms by up to 0.07 Å. The density, the neighbours, the spectrum and HSE06's levels are our DFT code's, of the cells as it left them. The moduli, the formation energy and any dielectric constant are VASP's, of the cells as VASP had left them. A cell counts as relaxed if no force is over 0.15 eV/Å. A learned potential proposes how the ions follow a strain or a field, and directions in which it slides are pinned. That can leave one cell's modulus a fifth too high. The moduli are Voigt's averages, an upper bound. Neighbours are counted within 0.4 Å of the sum of their covalent radii but not across four-membered rings, and their means are over the atoms. The mean bond length averages each kind of bond's median. The formation energy is from the elements' crystals and molecules, whose runs had their own cutoff and k-meshes, with no correction. The electrons' responses are plain r²SCAN's. The spectrum is our DFT code's, of independent electrons on a 2×2×2 mesh, with the empty bands raised by HSE06's shift. Tauc's line is fitted where α is 100,000 to 400,000 per cm. The index is at 1550 nm, from that spectrum alone. The index leaves out the defects' absorption, below the Tauc gap or under 0.25 eV in r²SCAN. From that cut up to the foot of the range of Tauc's fit, or to 0.2 eV above the cut if that is higher, ε₂ is capped by a curve of Tauc's form, (1 − cut/E)², which is scaled to meet the spectrum there, so that ε₂ falls to zero with no step. That shape is a choice. The cut, and the share of ε₂ that the cap keeps, are the whole glass's. A nearly gapless cell's index can be a fifth from the others'. In plain r²SCAN this cell's gap is 0.32 eV at Γ, but 0.09 eV on the spectrum's mesh, so a gap at Γ overstates its band gap.", "check_against_measurements": {"summary": "Against measurements on chalcogenide films and glasses, this method's mean error, and its root-mean-square error in a change, were: density 3% low and 4% (32 cases, and 1 with no value); Young's modulus 14% low and 20% (32 cases); index 7% high and 11% (18 cases); dielectric constant κ 4% high and 24% (8 cases, and 2 with no value); Tauc gap 22% low and 29% (27 cases). Over amorphous materials of all sorts, they were 1% high and 2% for 50 bond lengths, and 1% high and 13% for 53 coordination numbers. Between like materials the Tauc gap did no better than predicting no change. There were too few cases to judge dielectric constant κ. No formation energy or thermal conductivity was compared. The check didn't have the cap on the spectrum, or our DFT code's relaxation, spectra and levels, so the errors with those are untested.", "properties": {"density": {"bar": "met", "least_change_taken_as_resolved": "10%"}, "Young's modulus": {"bar": "missed, with an error in a change of 20%, against a bar of 13% and 44% for predicting no change", "least_change_taken_as_resolved": "22%"}, "refractive index": {"bar": "missed, with an error in a change of 11%, against a bar of 3.5% and 22% for predicting no change", "least_change_taken_as_resolved": "13%"}, "mean bond length": {"bar": "missed, with an error in a change of 2.7% among films, against a bar of 2% and 22% for predicting no change", "least_change_taken_as_resolved": "4%"}, "mean coordination number": {"bar": "missed, with an error in a change of 13% (15% among films), against a bar of 10% and 69% for predicting no change", "least_change_taken_as_resolved": "17%"}}, "failed": {"Tauc gap, between like materials": "an error in a change of 29%, against a bar of 9% and 24% for predicting no change"}}, "atoms_in_the_cell": {"Sb": 34, "Se": 27, "Te": 36}, "density_g_per_cm3": 5.592, "youngs_modulus_gpa": null, "mean_coordination": 2.722, "mean_bond_length_angstrom": 2.797, "formation_energy_ev_per_atom": -0.072, "refractive_index": 4.292, "tauc_gap_ev": 0.807, "bulk_modulus_gpa": null, "shear_modulus_gpa": null, "hse06_gap_between_levels_at_gamma_ev": 0.497, "failures": ["It gave no response to a field. As VASP had left it, its gap in r²SCAN is under 0.25 eV, which is too narrow for a finite field."], "structure_from_the_learned_potential": {"cubic_cell_side_angstrom": 14.596, "positions_angstrom": {"Sb": [[0.862, 5.837, 8.389], [8.422, 0.97, 0.09], [13.161, 10.837, 0.941], [13.759, 1.885, 1.629], [3.841, 14.459, 9.284], [8.539, 12.933, 11.648], [0.262, 9.446, 6.326], [7.237, 6.098, 9.359], [11.74, 11.607, 7.37], [3.135, 4.242, 9.334], [3.277, 8.376, 1.743], [8.226, 6.773, 5.279], [11.965, 8.438, 3.695], [6.722, 9.134, 11.938], [10.309, 1.477, 8.188], [0.575, 11.862, 10.18], [3.937, 10.206, 4.95], [1.184, 13.105, 2.947], [5.598, 5.212, 1.8], [1.225, 4.832, 13.429], [11.533, 7.05, 7.722], [12.747, 6.083, 11.263], [5.245, 4.474, 12.284], [12.498, 0.24, 5.234], [7.027, 11.314, 0.571], [2.9, 6.211, 5.249], [7.618, 10.519, 4.433], [8.09, 10.15, 8.292], [10.827, 3.38, 3.58], [3.296, 2.618, 5.855], [5.339, 1.416, 2.917], [11.712, 5.547, 0.813], [2.458, 0.69, 14.161], [8.16, 2.148, 11.287]], "Se": [[9.583, 5.37, 6.975], [8.645, 10.525, 13.075], [2.33, 3.23, 11.751], [13.318, 4.126, 2.966], [4.927, 10.322, 13.991], [7.14, 11.927, 6.531], [9.892, 3.704, 1.056], [4.881, 7.888, 3.8], [10.213, 11.378, 9.449], [10.403, 6.478, 3.031], [8.72, 8.021, 10.303], [1.854, 9.941, 3.469], [7.797, 5.06, 12.262], [9.884, 3.567, 9.939], [3.401, 4.468, 3.138], [8.116, 0.241, 9.5], [3.474, 12.206, 8.017], [1.072, 4.3, 5.989], [5.546, 11.682, 3.269], [4.58, 4.761, 6.792], [4.455, 6.498, 14.499], [11.398, 0.833, 2.86], [7.415, 8.918, 1.624], [1.674, 2.868, 0.782], [12.129, 2.63, 6.321], [1.896, 14.082, 11.09], [5.782, 2.772, 10.34]], "Te": [[0.724, 1.146, 3.887], [7.484, 2.622, 6.848], [7.869, 0.245, 2.816], [13.722, 13.779, 8.142], [13.531, 9.517, 8.82], [3.61, 12.262, 12.591], [1.928, 1.618, 8.136], [13.302, 11.97, 3.932], [0.204, 13.651, 0.268], [10.166, 9.126, 6.074], [12.983, 9.862, 12.768], [10.443, 13.817, 13.829], [6.423, 14.095, 13.22], [5.654, 0.631, 6.368], [6.241, 7.773, 7.127], [13.131, 3.883, 13.042], [13.838, 8.05, 1.253], [9.845, 12.014, 3.356], [12.779, 12.429, 11.629], [7.481, 3.932, 4.387], [13.428, 6.724, 5.631], [5.6, 2.767, 0.382], [0.793, 7.024, 11.245], [13.01, 4.419, 8.98], [10.461, 10.003, 1.452], [10.003, 13.742, 6.156], [1.53, 12.309, 6.28], [6.208, 11.363, 10.089], [1.568, 10.339, 12.504], [10.406, 7.445, 13.639], [2.648, 8.418, 7.426], [1.439, 6.265, 2.349], [4.009, 13.927, 1.548], [12.402, 0.708, 10.041], [4.568, 6.701, 10.499], [7.72, 7.054, 14.279]]}}, "structure_relaxed_by_dft": {"cubic_cell_side_angstrom": 14.777, "positions_angstrom": {"Sb": [[0.936, 5.929, 8.414], [8.453, 0.857, 14.77], [13.514, 11.072, 1.369], [13.888, 1.962, 1.735], [3.664, 14.597, 9.49], [8.476, 13.049, 11.62], [0.326, 9.511, 6.395], [7.437, 6.094, 9.639], [11.848, 11.535, 7.361], [3.253, 4.351, 9.419], [3.294, 8.515, 1.755], [8.227, 6.794, 5.337], [12.127, 8.529, 3.884], [6.868, 9.199, 12.057], [10.294, 1.209, 8.262], [0.355, 12.033, 10.035], [4.189, 10.232, 4.953], [1.347, 13.379, 3.041], [5.664, 5.28, 1.808], [1.325, 5.043, 13.625], [11.548, 7.047, 7.82], [12.99, 6.364, 11.377], [5.381, 4.571, 12.476], [12.62, 0.262, 5.291], [7.107, 11.444, 0.425], [3.084, 6.207, 5.32], [7.701, 10.723, 4.434], [8.171, 10.258, 8.328], [10.954, 3.521, 3.591], [3.4, 2.578, 6.032], [5.371, 1.508, 2.929], [11.993, 5.757, 0.933], [2.447, 0.878, 14.341], [8.202, 2.142, 11.348]], "Se": [[9.739, 5.363, 6.888], [8.726, 10.682, 13.182], [2.518, 3.474, 11.971], [13.51, 4.146, 3.186], [4.995, 10.392, 14.118], [7.162, 12.025, 6.591], [10.28, 3.767, 1.035], [5.022, 8.034, 3.686], [10.258, 11.612, 9.39], [10.565, 6.624, 3.074], [8.852, 8.097, 10.49], [1.976, 10.04, 3.686], [7.993, 5.066, 12.332], [9.77, 3.392, 9.723], [3.474, 4.511, 3.142], [7.947, 0.17, 9.592], [3.393, 12.504, 7.969], [1.167, 4.468, 6.012], [5.557, 11.826, 3.303], [4.687, 4.707, 6.963], [4.549, 6.68, 14.765], [11.521, 0.919, 2.972], [7.691, 9.093, 1.58], [1.57, 2.999, 0.783], [12.102, 2.464, 6.641], [1.773, 14.155, 11.278], [5.774, 2.776, 10.604]], "Te": [[0.746, 1.224, 3.936], [7.621, 2.579, 6.835], [7.889, 0.29, 2.766], [13.82, 13.957, 8.28], [13.611, 9.594, 8.879], [3.435, 12.322, 12.806], [1.913, 1.72, 8.287], [13.616, 12.14, 4.139], [0.317, 13.864, 0.369], [10.185, 9.262, 6.077], [13.689, 10.127, 13.164], [10.402, 13.784, 14.128], [6.415, 14.179, 13.29], [5.71, 0.647, 6.396], [6.396, 7.735, 7.251], [13.398, 4.193, 13.165], [14.142, 8.242, 1.525], [9.83, 12.366, 3.236], [12.911, 12.507, 11.754], [7.557, 3.961, 4.379], [13.519, 6.77, 5.789], [5.58, 2.834, 0.37], [0.94, 7.084, 11.307], [12.99, 4.681, 9.103], [10.772, 10.221, 1.543], [10.135, 13.777, 6.083], [1.269, 12.477, 6.404], [6.295, 11.454, 10.19], [1.686, 10.144, 12.423], [10.678, 7.604, 13.883], [2.62, 8.41, 7.613], [1.523, 6.375, 2.488], [4.024, 14.22, 1.495], [12.272, 0.487, 10.262], [4.756, 6.757, 10.58], [7.98, 7.243, 14.496]]}}, "structure_as_vasp_had_left_it": {"cubic_cell_side_angstrom": 14.777, "positions_angstrom": {"Sb": [[0.931, 5.937, 8.414], [8.455, 0.863, 14.759], [13.487, 11.091, 1.345], [13.89, 1.938, 1.725], [3.693, 14.612, 9.49], [8.468, 13.04, 11.612], [0.329, 9.525, 6.39], [7.453, 6.079, 9.667], [11.858, 11.551, 7.374], [3.264, 4.366, 9.417], [3.297, 8.509, 1.76], [8.248, 6.813, 5.34], [12.134, 8.535, 3.864], [6.867, 9.189, 12.069], [10.281, 1.215, 8.245], [0.37, 12.049, 10.039], [4.182, 10.219, 4.977], [1.354, 13.357, 3.047], [5.66, 5.273, 1.813], [1.322, 5.03, 13.638], [11.564, 7.054, 7.822], [12.982, 6.347, 11.385], [5.364, 4.567, 12.488], [12.625, 0.251, 5.283], [7.082, 11.444, 0.435], [3.062, 6.219, 5.307], [7.695, 10.707, 4.443], [8.18, 10.248, 8.335], [10.952, 3.514, 3.59], [3.38, 2.595, 6.026], [5.384, 1.515, 2.957], [12.003, 5.746, 0.928], [2.472, 0.865, 14.343], [8.202, 2.143, 11.353]], "Se": [[9.753, 5.367, 6.893], [8.72, 10.687, 13.195], [2.53, 3.473, 11.975], [13.513, 4.138, 3.166], [4.98, 10.379, 14.109], [7.155, 12.017, 6.599], [10.274, 3.765, 1.029], [5.016, 8.012, 3.708], [10.268, 11.612, 9.41], [10.572, 6.615, 3.073], [8.864, 8.096, 10.502], [1.968, 10.025, 3.696], [7.993, 5.062, 12.339], [9.774, 3.396, 9.729], [3.463, 4.503, 3.142], [7.944, 0.168, 9.591], [3.394, 12.509, 7.981], [1.15, 4.458, 6.015], [5.545, 11.806, 3.308], [4.679, 4.725, 6.957], [4.537, 6.67, 14.762], [11.522, 0.91, 2.959], [7.678, 9.088, 1.587], [1.573, 2.984, 0.785], [12.097, 2.465, 6.623], [1.793, 14.174, 11.279], [5.771, 2.782, 10.599]], "Te": [[0.746, 1.21, 3.941], [7.617, 2.598, 6.843], [7.906, 0.294, 2.768], [13.843, 13.97, 8.255], [13.622, 9.605, 8.891], [3.43, 12.324, 12.796], [1.92, 1.732, 8.301], [13.612, 12.125, 4.145], [0.326, 13.851, 0.362], [10.197, 9.268, 6.075], [13.638, 10.152, 13.152], [10.418, 13.801, 14.097], [6.407, 14.179, 13.291], [5.716, 0.653, 6.383], [6.41, 7.742, 7.261], [13.395, 4.161, 13.165], [14.147, 8.255, 1.5], [9.815, 12.366, 3.232], [12.909, 12.572, 11.741], [7.57, 3.963, 4.371], [13.538, 6.781, 5.781], [5.584, 2.823, 0.369], [0.935, 7.081, 11.318], [13.0, 4.673, 9.095], [10.749, 10.212, 1.538], [10.129, 13.774, 6.082], [1.281, 12.493, 6.394], [6.285, 11.441, 10.189], [1.646, 10.158, 12.432], [10.679, 7.611, 13.883], [2.631, 8.417, 7.608], [1.508, 6.37, 2.479], [4.029, 14.213, 1.524], [12.293, 0.512, 10.243], [4.761, 6.77, 10.59], [7.977, 7.238, 14.5]]}}, "notes_on_the_results": {"why_null": "Values of youngs_modulus_gpa, bulk_modulus_gpa and shear_modulus_gpa that aren't known to be sound are left out."}, "run_times": ["melt and quench on a learned NEP in LAMMPS, and an anneal on PET-MAD-S 1.6, 6 runs (97 to 103 atoms): 921 to 1,002 s each on 4 vCPUs (AMD EPYC).", "r²SCAN+rVV10 relaxation in our DFT code, 5 runs (97 to 103 atoms): 125 to 221 s each on 8 vCPUs (AMD EPYC).", "r²SCAN optical spectrum and HSE06 levels in our DFT code, 5 runs (97 to 103 atoms): 189 to 409 s each on 16 vCPUs (AMD EPYC, Intel Xeon)."]}